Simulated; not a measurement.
{"formula": "Sc3Co2Ge4", "space_group": "C2/m", "property": "magnetic ground state among collinear orders", "method": {"name": "r²SCAN", "program": "dft", "known_error": "On metals of V to Ni other than oxides and halides in our tests, it told rightly whether a magnet has a net moment or is an antiferromagnet in 82 of 96, made strong magnets' net moments 14% too large on average, and gave moments to 13 of 22 that have no magnetic order. Its competing phases and elements may have used any of our builds. Put on one zero, their energies agreed within 0.13 meV per atom in nine of ten, but about one magnetic run in fifty ended in another state."}, "notes": ["The moments are spins alone, and a site's is that within a sphere whose radius is about 0.4 of its atom's shortest bond.", "A label such as Sc1 counts that element's sites, in the structure's order.", "Plain r²SCAN's moments in the antiferromagnetic metals that we tested were about right where the measured ones are large, but 1 to 2 μB too high where those are about 2 μB or less. Plain r²SCAN also gives moments, small or large, to many metals that have no magnetic order."], "caution": "Some of these results are doubtful; see the notes after them.", "values": {"magnetic_order": "antiferromagnetic", "kind_of_order_is_decided_in_this_method": true, "net_moment_μB_per_formula_unit": 0.0, "site_moments_μB": {"Sc1": [0.03, -0.03], "Sc2": [0.05, -0.05], "Co": [0.97, -0.97]}, "list_of_orders": [{"order": "spins opposed in none of the Co–Co pairs at 2.91 Å, all at 4.79 Å and none at 5.60 Å", "energy_meV_per_magnetic_atom": -8.6}, {"order": "the ground state's order (spins opposed in half of the Co–Co pairs at 2.91 Å, all at 4.79 Å and all at 5.60 Å)", "energy_meV_per_magnetic_atom": -4.7}, {"order": "parallel spins", "energy_meV_per_magnetic_atom": 0}, {"order": "spins opposed in half of the Co–Co pairs at 2.91 Å, none at 4.79 Å and all at 5.60 Å", "energy_meV_per_magnetic_atom": 5.8}, {"order": "spins opposed in all of the Co–Co pairs at 2.91 Å, none at 4.79 Å and none at 5.60 Å", "energy_meV_per_magnetic_atom": 22}]}, "structure": {"cell": {"a": 10.139, "b": 4.021, "c": 7.69, "beta": 109.04}, "sites": [["Sc", "2a", 0, 0, 0], ["Sc", "4i", 0.3704, 0, 0.3108], ["Co", "4i", 0.3122, 0, 0.6312], ["Ge", "4i", 0.0863, 0, 0.3975], ["Ge", "4i", 0.2937, 0, 0.9248]], "relaxed_in": "r²SCAN", "starting_structure": "a calculated one from the Alexandria database"}, "ground_state": {"method": "r²SCAN", "program": "dft", "energy_above_hull_meV_per_atom": 0}, "notes_on_the_results": {"notes": ["By their coarse meshes of k-points, the list's energies can be several meV off.", "Spins are opposed in half of the Co–Co pairs at 2.84 Å and in all at 4.02 Å. The spins form (110) layers 1.4 to 2.3 Å apart, two up and two down.", "This is the lowest state found from 13 collinear starts. The list's distances and energies, per Co, are from rougher runs with fewer k-points, on the structure relaxed from parallel spins. With the two compared states relaxed and with the full k-points, this state lies 10.0 meV per Co below parallel spins. The order that is lowest in the list ends 0.5 meV per Co above this one. The list leaves out further states, from +8.3 up."]}}